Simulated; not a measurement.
{"formula": "NiFe2O4", "space_group": "Imma", "property": "the optical frequencies, with the atoms that move in each", "method": {"name": "lattice dynamics at Γ, starting from the crystal as relaxed in revPBE+D3", "program": "our DFT code", "run_in": "revPBE+D3", "as_run": ["Our DFT code calculated the vibrations at Γ by perturbation theory in revPBE+D3, for the relaxed crystal, in its magnetic order."], "in_general": "The harmonic frequencies at the zone centre of the primitive cell are calculated in the ground state's own method and magnetic order, for a metal or an insulator. They leave out the longitudinal shift, anharmonicity and the rest of the zone, so they can't show that a crystal is stable. Against 15 or more crystals' measurements, r²SCAN's and HSE06's highest frequency was typically 2 or 3% off, more if soft. Our DFT code gives the force constants, or VASP the forces on displaced atoms, from which our own scripts take them. The scripts impose the crystal's symmetry and the acoustic sum rule, and find the modes.", "caveats": ["The ground state's runs didn't search the filling of the open d or f shell, so a state of lower energy, perhaps with a gap, may have been missed.", "The real crystal is a cubic inverse spinel, with Ni and Fe mixed on the octahedral sites. This is an ordered model of it, in Imma, whose a and b axes lie at 45° to the cube's."]}, "notes": ["Our DFT code calculated the vibrations at Γ by perturbation theory in revPBE+D3, for the relaxed crystal, in its magnetic order."], "caution": "Some of these results are doubtful; see the notes after them.", "structure": {"cell": {"a": 5.871, "b": 5.911, "c": 8.257}, "sites": [["Ni", "4a", 0, 0, 0], ["Fe", "4c", 0.25, 0.25, 0.25], ["Fe", "4e", 0, 0.25, 0.6239], ["O", "8h", 0, 0.0113, 0.2485], ["O", "8i", 0.2405, 0.25, 0.0071]], "relaxed_in": "revPBE+D3", "starting_structure": "a calculated one from the Materials Project"}, "values": {"lowest_optical_vibration_at_Γ_in_cm⁻¹": 101, "highest_vibration_at_Γ_without_the_longitudinal_shift_in_cm⁻¹": 618}, "notes_on_the_results": {"notes": ["Optical vibrations at Γ in cm⁻¹, each with the element that has the largest share of its kinetic energy: 101 (88% Fe), 111 (95% Fe), 121 (74% Fe), 127 (50% Ni), 149 (69% Ni), 180 (85% Ni), 183 (56% Fe), 191 (49% Fe), 193 (77% Fe), 196 (77% Fe), 202 (77% Fe), 270 (75% O), 276 (100% O), 284 (99% O), 295 (50% Fe), 298 (99% O), 299 (99% O), 301 (100% O), 313 (54% Fe), 315 (80% Fe), 334 (72% Fe), 345 (67% O), 347 (69% O), 361 (87% O), 367 (84% O), 375 (82% O), 413 (92% O), 423 (92% O), 428 (90% O), 432 (98% O), 440 (98% O), 543 (84% O), 543 (87% O), 548 (86% O), 551 (86% O), 551 (86% O), 560 (88% O), 611 (100% O), 618 (97% O).", "Each element's frequency in cm⁻¹, if one of its atoms moved in every primitive cell, all in step, with the other atoms held, as a root mean square over sites and directions: Ni 232, Fe 254 and O 419. The root mean square of all the frequencies at Γ, with the three acoustic ones as zero, is 356 cm⁻¹."], "on_the_method": {"caveats": ["D3's coefficients change steeply with this crystal's size, which may have given it a false cell, energy, modulus or magnetic order."]}}, "run_times": {"this_calculation": ["Our DFT code, revPBE+D3 DFPT Γ-point phonons with their ground state (14 atoms, 576 k-points, spin-polarised): 96 min on 16 vCPUs (AMD EPYC)."]}}